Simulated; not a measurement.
{"material": "amorphous Lu₂Si₂O₇ on GaN", "family": "amorphous insulators on GaN and silicon carbide", "design": {"channel": "GaN", "host": "Si", "guest": "Lu", "share": 0.5, "nitrogen": 0}, "what": "one cell of amorphous Lu₂Si₂O₇", "formula": "Lu20O70Si20", "method": "Quenched from the melt with the learned potential PET-MAD, which also gave the vibrations, and relaxed with its cell in r²SCAN (our DFT code). The gap with vibrations is from one snapshot, so its difference from the gap at rest is noisy. A gap is at Γ. It passes over one filled level for every 20 anions, and up to as many empty ones that are spread over fewer than ten atoms. The optical permittivity is from r²SCAN in VASP.", "check_against_measurements": {"summary": "Barriers for holes were compared with 18 photoemission values from three groups, mostly of simple oxides on GaN. A change of insulator within one group's values was 0.63 eV off, against 1.03 eV for predicting no change, but among the metal oxides alone it was hardly better than predicting no change. Barriers for electrons failed the same check (1.6 eV off, no better than no change), and oxynitrides, the interface's own dipole and the other properties are unchecked.", "properties": {"barrier for holes": {"bar": "missed, with an error in a change of 0.63 eV, where 0.5 was allowed and predicting no change gives 1.03", "least_change_taken_as_resolved": "0.65 eV"}}, "failed": {"barrier for electrons": "an error in a change of 1.63 eV, against a bar of 0.50 and 1.60 for predicting no change"}}, "known_limit": "Against 12 measured cases on GaN and SiC, ten of this method's conduction edges were within about 0.8 eV, as often high as low. MgO's was about 3 eV too low, and that of an oxide of Al and Ti 1.5 eV too high. So a change in the barrier for electrons between insulators was no better than predicting none.", "caveats": ["By our own rule, a cell is partly crystallised if its cations' strongest Bragg peak is over half a perfect crystal's. Glassy ones have 0.15 to 0.4 of it, and some lie between.", "The hybrid's gaps of these glasses can miss those of real films by about 2 eV either way. Silica's is 9.9 eV against a measured 8.9 (Afanas'ev and Stesmans, 2000), and MgO's barriers on GaN are 2.3 eV for holes and 0.1 for electrons, against a measured 1.2 and 2.8 (Supardan and colleagues, 2019)."], "quench_ps": 13.8, "partly_crystallised": false, "density_g_cm3": 5.765, "optical_permittivity_zz": 2.922, "gap_ev": {"r2scan": 4.772, "hse06": 5.967, "dielectric_dependent_pbe0": 7.624, "dielectric_dependent_pbe0_with_vibrations": 7.508}, "cations": {"Lu": {"anions_around": 6.45, "median_bond_angstrom": 2.26}, "Si": {"anions_around": 4.0, "median_bond_angstrom": 1.626}}, "largest_force_left_ev_angstrom": 0.02, "structure_from_learned_potential": {"lattice_angstrom": [[11.467, 0.0, 0.0], [0.0, 11.467, 0.0], [0.0, 0.0, 11.467]], "sites_fractional": [["Lu", 0.4985, 0.9914, 0.6708], ["O", 0.105, 0.4505, 0.454], ["O", 0.4964, 0.2761, 0.2736], ["Si", 0.8789, 0.8763, 0.095], ["O", 0.766, 0.2151, 0.2642], ["Si", 0.7675, 0.9808, 0.5357], ["O", 0.4825, 0.809, 0.6918], ["O", 0.3093, 0.9312, 0.1529], ["Si", 0.862, 0.9474, 0.8559], ["O", 0.7982, 0.6007, 0.1049], ["O", 0.0376, 0.6266, 0.2868], ["O", 0.9095, 0.8599, 0.9577], ["O", 0.8674, 0.0784, 0.55], ["Si", 0.3291, 0.5057, 0.857], ["O", 0.0789, 0.1164, 0.514], ["Lu", 0.6702, 0.7212, 0.4699], ["O", 0.9727, 0.8015, 0.1659], ["Si", 0.6348, 0.0425, 0.9333], ["O", 0.2501, 0.2016, 0.083], ["O", 0.7623, 0.6778, 0.3187], ["Si", 0.1917, 0.0357, 0.4862], ["O", 0.5418, 0.3561, 0.5036], ["O", 0.1844, 0.7374, 0.1736], ["Si", 0.9033, 0.3724, 0.6583], ["O", 0.3909, 0.7565, 0.0565], ["Lu", 0.4094, 0.2287, 0.4603], ["O", 0.6696, 0.9807, 0.6336], ["Lu", 0.9326, 0.1911, 0.4092], ["O", 0.4418, 0.5192, 0.2176], ["Si", 0.1532, 0.8381, 0.8314], ["O", 0.3865, 0.197, 0.6591], ["O", 0.3414, 0.6278, 0.6314], ["Si", 0.3788, 0.725, 0.7297], ["Lu", 0.1477, 0.1213, 0.938], ["Si", 0.4083, 0.6124, 0.3232], ["O", 0.0959, 0.0178, 0.0833], ["Lu", 0.1786, 0.7362, 0.3783], ["Lu", 0.8532, 0.2532, 0.9269], ["O", 0.5109, 0.5881, 0.4209], ["O", 0.948, 0.3525, 0.2812], ["O", 0.9014, 0.9143, 0.7255], ["O", 0.8725, 0.0137, 0.1299], ["Lu", 0.4941, 0.8655, 0.185], ["O", 0.588, 0.6933, 0.1655], ["O", 0.5667, 0.9962, 0.0477], ["Si", 0.7639, 0.491, 0.0208], ["Lu", 0.22, 0.0814, 0.218], ["O", 0.9078, 0.343, 0.5204], ["O", 0.272, 0.3344, 0.3159], ["O", 0.6337, 0.5088, 0.9766], ["Lu", 0.4753, 0.4896, 0.61], ["Lu", 0.6056, 0.1652, 0.1548], ["O", 0.7098, 0.026, 0.4112], ["Lu", 0.579, 0.4241, 0.3422], ["O", 0.3066, 0.4064, 0.5323], ["O", 0.5665, 0.8533, 0.3852], ["Lu", 0.9309, 0.5095, 0.3954], ["O", 0.2805, 0.5633, 0.3724], ["O", 0.196, 0.5217, 0.8154], ["O", 0.9093, 0.2594, 0.7427], ["O", 0.4082, 0.414, 0.7797], ["Si", 0.816, 0.3431, 0.2358], ["Si", 0.9881, 0.0962, 0.1336], ["O", 0.1469, 0.1967, 0.7434], ["O", 0.3164, 0.1072, 0.8452], ["O", 0.5528, 0.0885, 0.8262], ["O", 0.526, 0.0363, 0.2671], ["O", 0.49, 0.2583, 0.0359], ["Si", 0.0502, 0.6825, 0.1568], ["Lu", 0.0006, 0.5759, 0.8658], ["O", 0.2573, 0.0249, 0.6167], ["O", 0.6307, 0.6019, 0.6326], ["O", 0.0882, 0.6811, 0.5354], ["O", 0.4039, 0.633, 0.8447], ["O", 0.4937, 0.0578, 0.4923], ["Si", 0.2658, 0.815, 0.0833], ["O", 0.7559, 0.4444, 0.3162], ["Lu", 0.1666, 0.5349, 0.6221], ["Lu", 0.4501, 0.2393, 0.8605], ["O", 0.7531, 0.8265, 0.1336], ["Lu", 0.3615, 0.3389, 0.1425], ["O", 0.3744, 0.7453, 0.3044], ["Lu", 0.9395, 0.7547, 0.6304], ["O", 0.9846, 0.2091, 0.0473], ["O", 0.1658, 0.912, 0.4258], ["O", 0.8098, 0.8447, 0.5179], ["O", 0.8615, 0.4549, 0.9248], ["Si", 0.2693, 0.1343, 0.7112], ["O", 0.3464, 0.4707, 0.9937], ["O", 0.8406, 0.6469, 0.7546], ["Si", 0.2352, 0.429, 0.4096], ["O", 0.0329, 0.1206, 0.2652], ["O", 0.7041, 0.1591, 0.9797], ["O", 0.7751, 0.4315, 0.6863], ["O", 0.2749, 0.1082, 0.3969], ["Si", 0.7652, 0.57, 0.662], ["O", 0.2715, 0.8097, 0.7601], ["O", 0.1874, 0.8247, 0.9684], ["Lu", 0.9932, 0.0903, 0.6911], ["O", 0.7736, 0.368, 0.1003], ["O", 0.0029, 0.469, 0.6946], ["Lu", 0.4852, 0.5977, 0.0377], ["O", 0.9154, 0.0784, 0.8715], ["O", 0.8317, 0.6058, 0.5375], ["O", 0.1151, 0.9719, 0.8122], ["Si", 0.5729, 0.9947, 0.3935], ["O", 0.0398, 0.6089, 0.0415], ["O", 0.7226, 0.9473, 0.8784], ["Si", 0.728, 0.6958, 0.1854], ["O", 0.0601, 0.7395, 0.7879]]}, "structure_after_r2scan": {"lattice_angstrom": [[11.783, -0.264, 0.109], [-0.264, 11.297, -0.115], [0.109, -0.115, 11.221]], "sites_fractional": [["Lu", 0.4896, 0.9874, 0.6524], ["O", 0.114, 0.4176, 0.4479], ["O", 0.5154, 0.3038, 0.267], ["Si", 0.8835, 0.8766, 0.1116], ["O", 0.7764, 0.2094, 0.2669], ["Si", 0.774, 0.9622, 0.536], ["O", 0.4722, 0.7947, 0.656], ["O", 0.3029, 0.945, 0.1608], ["Si", 0.8519, 0.9354, 0.8607], ["O", 0.7759, 0.6022, 0.1211], ["O", 0.0303, 0.6319, 0.2885], ["O", 0.8821, 0.8473, 0.969], ["O", 0.8601, 0.0696, 0.5737], ["Si", 0.3221, 0.5062, 0.8591], ["O", 0.0762, 0.0908, 0.5177], ["Lu", 0.632, 0.7437, 0.5017], ["O", 0.9917, 0.8172, 0.1642], ["Si", 0.6307, 0.0376, 0.9215], ["O", 0.2604, 0.2195, 0.078], ["O", 0.6802, 0.6569, 0.3308], ["Si", 0.1934, 0.0235, 0.4931], ["O", 0.5463, 0.3717, 0.5031], ["O", 0.1856, 0.7359, 0.1749], ["Si", 0.8982, 0.3616, 0.6606], ["O", 0.3839, 0.7696, 0.0555], ["Lu", 0.4271, 0.2342, 0.446], ["O", 0.6548, 0.9292, 0.6049], ["Lu", 0.9123, 0.1686, 0.4093], ["O", 0.4597, 0.5403, 0.2143], ["Si", 0.156, 0.8433, 0.8307], ["O", 0.3961, 0.2011, 0.6492], ["O", 0.3172, 0.6223, 0.6252], ["Si", 0.3652, 0.7241, 0.7174], ["Lu", 0.1605, 0.1417, 0.9384], ["Si", 0.4042, 0.6156, 0.3262], ["O", 0.1044, 0.0336, 0.082], ["Lu", 0.1806, 0.7211, 0.3805], ["Lu", 0.8581, 0.25, 0.9312], ["O", 0.4866, 0.5976, 0.4402], ["O", 0.9526, 0.3609, 0.2642], ["O", 0.9004, 0.8987, 0.7306], ["O", 0.8829, 0.0194, 0.1331], ["Lu", 0.4841, 0.8839, 0.188], ["O", 0.5899, 0.7346, 0.1336], ["O", 0.5626, 0.001, 0.0416], ["Si", 0.7484, 0.4898, 0.0297], ["Lu", 0.2204, 0.1075, 0.2226], ["O", 0.9095, 0.325, 0.5212], ["O", 0.2827, 0.3109, 0.3062], ["O", 0.6245, 0.5056, 0.9789], ["Lu", 0.4658, 0.4933, 0.6104], ["Lu", 0.6145, 0.1885, 0.1435], ["O", 0.7347, 0.0248, 0.4087], ["Lu", 0.5976, 0.4609, 0.3471], ["O", 0.313, 0.3948, 0.5236], ["O", 0.5615, 0.8708, 0.3803], ["Lu", 0.951, 0.4982, 0.4061], ["O", 0.2786, 0.5451, 0.3538], ["O", 0.1923, 0.5113, 0.8204], ["O", 0.9122, 0.252, 0.7482], ["O", 0.3996, 0.4131, 0.7821], ["Si", 0.8198, 0.3445, 0.2431], ["Si", 0.9969, 0.1056, 0.1328], ["O", 0.1581, 0.2029, 0.7366], ["O", 0.3234, 0.1224, 0.8433], ["O", 0.552, 0.0754, 0.81], ["O", 0.5501, 0.0584, 0.2657], ["O", 0.4947, 0.2647, 0.0253], ["Si", 0.0499, 0.6896, 0.1579], ["Lu", 0.9883, 0.5789, 0.8653], ["O", 0.2652, 0.0226, 0.6211], ["O", 0.6346, 0.5939, 0.6375], ["O", 0.0793, 0.6446, 0.5283], ["O", 0.3979, 0.6376, 0.8331], ["O", 0.5269, 0.0823, 0.4919], ["Si", 0.2627, 0.8247, 0.0863], ["O", 0.7715, 0.4397, 0.3385], ["Lu", 0.1614, 0.509, 0.6225], ["Lu", 0.4689, 0.2434, 0.846], ["O", 0.7772, 0.8278, 0.1909], ["Lu", 0.3809, 0.354, 0.1362], ["O", 0.3688, 0.748, 0.3119], ["Lu", 0.9425, 0.7423, 0.6213], ["O", 0.9942, 0.2177, 0.0441], ["O", 0.1664, 0.8902, 0.4479], ["O", 0.8186, 0.8307, 0.5074], ["O", 0.8496, 0.4557, 0.9363], ["Si", 0.2782, 0.1431, 0.7071], ["O", 0.3467, 0.4864, 0.9989], ["O", 0.8396, 0.6408, 0.7558], ["Si", 0.2417, 0.4087, 0.4013], ["O", 0.0364, 0.1325, 0.2693], ["O", 0.6995, 0.1622, 0.9609], ["O", 0.7732, 0.418, 0.687], ["O", 0.2818, 0.096, 0.4043], ["Si", 0.7656, 0.5592, 0.6594], ["O", 0.278, 0.8218, 0.7612], ["O", 0.1854, 0.83, 0.9705], ["Lu", 0.9982, 0.0825, 0.6997], ["O", 0.7522, 0.3657, 0.1137], ["O", 0.9958, 0.4625, 0.6985], ["Lu", 0.4878, 0.62, 0.0235], ["O", 0.9069, 0.0687, 0.8791], ["O", 0.8383, 0.5909, 0.5373], ["O", 0.1178, 0.9769, 0.8141], ["Si", 0.5968, 0.0109, 0.3889], ["O", 0.0287, 0.6123, 0.0421], ["O", 0.7136, 0.9386, 0.8688], ["Si", 0.7064, 0.7025, 0.1984], ["O", 0.0666, 0.7391, 0.7823]]}, "run_times": ["r²SCAN and HSE06 on the channel's crystal in our DFT code (4 atoms): 11 s on 16 vCPUs (Intel Xeon).", "melt, quench and vibrations of the glass with PET-MAD, 6 runs (110 atoms): 1,744 to 3,877 s each on 4 vCPUs (AMD EPYC).", "r²SCAN relaxation of the glass in our DFT code, 6 runs (110 atoms): 116 to 485 s each on 16 vCPUs (AMD EPYC, Intel Xeon).", "levels of the glass in our DFT code, once with HSE06 and twice with dielectric-dependent PBE0, 6 runs (110 atoms): 393 to 853 s each on 16 vCPUs (AMD EPYC, Intel Xeon).", "melt and quench of the insulator on the channel with PET-MAD, 10 runs (287 atoms): 1,226 to 1,706 s each on 16 vCPUs (AMD EPYC).", "r²SCAN relaxation of the stack in our DFT code, 10 runs (377 atoms): 458 to 959 s each on 16 vCPUs (Intel Xeon)."]}